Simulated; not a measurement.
{"formula": "Ba4AgAu", "space_group": "P4/mmm", "property": "orbital make-up of the electronic states", "method": {"name": "r²SCAN, with Löwdin's projections of the states", "program": "our DFT code", "known_error": "In our tests on 61 crystals, our DFT code and VASP agreed within 0.05 eV on a centre and 1 point on a share nine times in ten, but another choice of orbitals often changes a share by 10 to 60% of itself, and typically moves a centre by 0.1 eV, or by 0.3 for an early metal's d and 0.7 for a metal's p."}, "notes": ["Our DFT code projects the states on free atoms' orbitals, made orthogonal by Löwdin's method, and our own script averages over energy, so counts and shares are approximate.", "The values leave out spin–orbit coupling.", "The remaining notes are on the crystal's structure and ground state.", "r²SCAN can give a metal moments that are too large, or that the real one lacks, and can choose the wrong order."], "caution": "Some of these results are doubtful; see the notes after them.", "structure": {"cell": {"a": 5.687, "c": 8.009}, "sites": [["Ba", "4i", 0, 0.5, 0.2586], ["Ag", "1a", 0, 0, 0], ["Au", "1d", 0.5, 0.5, 0.5]], "relaxed_in": "r²SCAN", "starting_structure": "a calculated one from the Alexandria database"}, "values": {"filled_shells": null, "shares_at_the_fermi_level_percent": null}, "ground_state": {"method": "r²SCAN", "program": "our DFT code", "energy_above_hull_meV_per_atom": 53, "magnetic_order": "ferromagnetic", "kind_of_order_is_decided_in_this_method": false}, "notes_on_the_results": {"notes": ["A run for this analysis departs from the ground state's: a moment differs by 0.25 μB. So one of the two isn't converged, or they are in different states. For that reason its figures, which follow, don't count as the crystal's values. Filled states per atom, of the shells that this analysis covers, with their centre, and in brackets their mean energies around the 10% and the 90% mark: Ba 5p, 6.0 electrons at −14.76 eV (−15.06 to −14.46); Ag 4d, 9.9 electrons at −5.14 eV (−5.18 to −5.10); Au 5d, 9.8 electrons at −4.77 eV (−4.82 to −4.71). Energies are from the Fermi level, and states are counted down to −12 eV, or −17 for Ba 5p. A shell may have gaps between its marks, and a little weight in a distant band can pull either one far out.", "A run for this analysis departs from the ground state's: a moment differs by 0.25 μB. So one of the two isn't converged, or they are in different states. For that reason its figures, which follow, don't count as the crystal's values. States at the Fermi level, per eV and per atom of each element: Ba 5d 1.003, Ag 4d 0.026 and Au 5d 0.032. So the states there are 76% Ba 5d, 1% Ag 4d, 1% Au 5d and 23% in other orbitals. The d shell of Ba is wide enough to take in part of its neighbours' states, so its share can be too high. All the states, of both spins, per eV and atom: 0.879 at the Fermi level. Below it they average 0.810 over 0.3 eV and 0.667 over 1.5 eV, and above it 1.617 and 1.394. Within 1.5 eV of the Fermi level, and averaged over about 0.1 eV, that density is highest (1.86) at +0.85 eV, and stays above half of that from +0.03 to +1.43 eV. It is lowest (0.092) at the lower end of that range.", "The remaining notes are on the crystal's structure and ground state.", "The crystal's relaxation began in space group C2/m with 6 atoms in the primitive cell, and ended within 0.03 Å of the higher symmetry of space group P4/mmm.", "The magnetic order is undecided, since no order with opposed spins was tried."]}, "run_times": {"this_property": ["Our DFT code, r²SCAN single point with density of states, 8 runs (6 atoms, 1,152-point k-mesh for the density of states, spin-polarised): from 2.2 min (180 k-points) to 8.4 min (700 k-points) on 16 vCPUs, summing to 35 min.", "Of these, the runs added for the analysis of the shells (methods run: r²SCAN) used 4.8 vCPU-hours.", "Of these, the runs added for the analysis of the Fermi level (methods run: r²SCAN) used 4.7 vCPU-hours.", "A calculation may also rest on runs that weren't added for it."]}}